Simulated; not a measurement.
{"material": "amorphous Zr₇₀Al₁₈Mo₁₂", "family": "amorphous metals", "design": {"base": "Zr", "second": "Mo", "second_percent": 12, "third": "Al", "third_percent": 18, "fourth": null, "fourth_percent": 0}, "nominal_atomic_percent": {"Al": 18.0, "Mo": 12.0, "Zr": 70.0}, "method": "One cell of this glass, which learned potentials quenched from the melt and DFT then relaxed. One cell's values scatter about the glass's. So fast a quench leaves more disorder than a real glass has, and the composition may really crystallise or unmix. VASP then calculated the cells in r²SCAN at one k-point, without spin. A cell counts as relaxed if no force is over 0.15 eV/Å. For the moduli, our DFT code relaxed the atoms of this cell further, to a tolerance of 0.01 eV/Å, in r²SCAN at one k-point, at VASP's volume and with spin treated as in VASP. Atoms moved by up to 0.32 Å, so the moduli are of a slightly different structure from the other values'. Our DFT code then relaxed the atoms again under each of six strains, at ±1%. A cell gives no moduli if an atom then moves by over 0.15 Å. One k-point is coarse for a metal, so a finer mesh could move the moduli either way. The moduli are Voigt's averages, an upper bound. Neighbours are counted within the mean of their solid-angle shells, and their means are over the atoms. The mean bond length averages each kind of bond's median. The formation energy is from the elements' crystals and molecules, whose runs had their own cutoff and k-meshes, with no correction.", "check_against_measurements": {"summary": "Against measurements on amorphous metals, this method's mean error, and its root-mean-square error in a change, were: density 3% high and 9% (31 cases); Young's modulus 9% low and 17% (58 cases, and 2 with no value). Over amorphous materials of all sorts, they were 1% high and 2% for 50 bond lengths, and 1% high and 13% for 53 coordination numbers. No formation energy or thermal conductivity was compared. Magnetisations were compared almost only for alloys rich in Fe, Co and Ni. The spins start parallel, so a dilute alloy can keep a moment here and really be no ferromagnet, as Co₄₅Y₅₅ did, with 0.12 T. Moduli for which DFT relaxed the atoms under strain, as here, weren't compared with measurements. In those that were, a learned potential proposed how the atoms shift, which relaxes them less fully, and so gives stiffer values. So this record's method is probably further below measured moduli, on average, than that comparison shows.", "properties": {"density": {"bar": "missed, with an error in a change of 9%, against a bar of 5.5% and 80% for predicting no change", "least_change_taken_as_resolved": "10%"}, "Young's modulus": {"bar": "unchecked", "least_change_taken_as_resolved": "22%"}}}, "atoms_in_the_cell": {"Al": 18, "Mo": 12, "Zr": 70}, "density_g_per_cm3": 6.34, "youngs_modulus_gpa": 72.468, "mean_coordination": 12.48, "mean_bond_length_angstrom": 3.123, "formation_energy_ev_per_atom": -0.053, "bulk_modulus_gpa": 101.925, "shear_modulus_gpa": 26.228, "failures": [], "structure_from_the_learned_potential": {"cubic_cell_side_angstrom": 12.825, "positions_angstrom": {"Al": [[11.744, 3.676, 4.174], [4.69, 12.383, 9.467], [7.962, 2.217, 2.758], [12.337, 12.063, 9.87], [12.202, 4.399, 9.001], [2.87, 10.478, 10.222], [6.925, 6.512, 4.032], [3.677, 3.622, 1.277], [7.398, 3.827, 8.214], [3.093, 3.486, 5.815], [11.513, 10.157, 4.287], [9.194, 2.955, 9.845], [3.018, 6.337, 6.377], [5.124, 3.64, 9.36], [10.947, 9.548, 6.87], [7.126, 0.791, 5.262], [8.173, 8.281, 11.281], [0.827, 7.409, 0.451]], "Mo": [[4.374, 4.775, 11.678], [2.561, 0.862, 5.488], [8.57, 2.871, 12.785], [8.977, 10.178, 2.816], [3.905, 5.984, 9.056], [12.062, 10.699, 1.676], [10.833, 8.064, 12.443], [3.292, 9.486, 0.122], [9.879, 11.655, 8.281], [3.188, 6.223, 1.061], [5.165, 4.756, 6.936], [1.429, 11.782, 1.432]], "Zr": [[5.736, 7.52, 6.471], [11.271, 3.508, 11.728], [7.205, 3.739, 5.282], [6.447, 4.782, 1.734], [6.701, 1.429, 10.472], [11.817, 0.08, 0.098], [4.012, 10.738, 2.269], [2.398, 3.691, 8.541], [11.063, 8.019, 2.266], [5.513, 9.444, 10.158], [4.277, 5.311, 3.982], [6.488, 9.955, 0.403], [5.62, 7.076, 12.342], [9.79, 0.328, 10.68], [4.633, 12.259, 4.908], [0.516, 2.003, 10.535], [10.12, 3.989, 6.797], [5.002, 1.666, 7.262], [1.001, 2.232, 0.648], [5.93, 2.002, 0.624], [4.712, 7.803, 2.324], [8.033, 7.803, 1.64], [9.451, 5.638, 0.146], [1.71, 4.812, 11.743], [3.562, 8.907, 4.94], [10.685, 2.51, 1.764], [8.304, 0.967, 7.825], [10.038, 1.526, 5.233], [0.04, 0.863, 3.287], [1.577, 6.436, 3.528], [1.927, 0.483, 8.509], [1.369, 9.047, 2.633], [8.957, 11.332, 5.603], [8.283, 8.92, 8.062], [10.106, 12.479, 2.925], [3.13, 0.824, 2.256], [6.765, 12.243, 2.688], [8.29, 0.271, 0.379], [0.814, 8.509, 5.947], [0.445, 5.035, 6.248], [3.61, 2.091, 11.207], [0.444, 2.214, 6.243], [12.196, 6.654, 10.954], [12.237, 5.148, 1.533], [6.291, 11.117, 7.307], [10.629, 9.431, 9.962], [6.547, 9.592, 4.171], [11.514, 6.541, 4.788], [0.561, 9.77, 8.647], [7.069, 4.411, 11.399], [7.678, 11.251, 10.185], [9.152, 8.277, 4.823], [9.326, 5.013, 3.275], [3.474, 8.591, 8.101], [1.269, 6.685, 8.691], [6.424, 6.498, 9.284], [2.774, 7.716, 11.111], [8.329, 6.133, 6.726], [9.467, 5.936, 9.764], [1.692, 3.467, 3.35], [9.673, 10.384, 0.082], [4.871, 12.072, 12.338], [0.255, 9.915, 11.956], [11.285, 1.557, 8.383], [5.034, 2.388, 3.862], [3.097, 11.22, 7.186], [1.514, 11.346, 4.338], [11.202, 6.923, 7.77], [1.904, 12.551, 11.732], [12.307, 12.078, 6.573]]}}, "structure_relaxed_by_dft": {"cubic_cell_side_angstrom": 12.808, "positions_angstrom": {"Al": [[11.668, 3.568, 4.169], [4.722, 12.398, 9.468], [7.945, 2.178, 2.761], [12.416, 12.058, 9.889], [12.14, 4.409, 9.003], [2.859, 10.467, 10.198], [6.917, 6.486, 4.046], [3.71, 3.574, 1.419], [7.34, 3.812, 8.214], [3.105, 3.441, 5.843], [11.498, 10.325, 4.362], [9.198, 3.026, 9.824], [2.943, 6.405, 6.297], [5.037, 3.73, 9.381], [10.95, 9.621, 6.903], [7.17, 0.814, 5.18], [8.176, 8.362, 11.21], [0.683, 7.267, 0.428]], "Mo": [[4.276, 4.851, 11.799], [2.483, 0.87, 5.325], [8.633, 2.99, 0.075], [9.177, 10.099, 2.823], [3.816, 6.069, 8.958], [12.091, 10.548, 1.793], [10.792, 8.141, 12.468], [3.489, 9.548, 0.059], [9.941, 11.725, 8.272], [3.027, 6.057, 1.017], [5.104, 4.791, 6.938], [1.33, 11.792, 1.404]], "Zr": [[5.706, 7.478, 6.491], [11.278, 3.456, 11.732], [7.204, 3.729, 5.277], [6.485, 4.734, 1.74], [6.712, 1.466, 10.526], [11.934, 0.058, 0.034], [4.028, 10.805, 2.254], [2.336, 3.682, 8.519], [11.231, 7.945, 2.4], [5.507, 9.436, 10.164], [4.223, 5.319, 3.994], [6.428, 9.787, 0.391], [5.732, 7.004, 12.315], [9.832, 0.346, 10.703], [4.71, 12.204, 4.909], [0.583, 1.975, 10.494], [10.086, 3.918, 6.748], [5.072, 1.704, 7.289], [1.008, 2.38, 0.621], [5.819, 1.852, 0.733], [4.727, 7.757, 2.27], [8.06, 7.805, 1.745], [9.314, 5.718, 0.05], [1.526, 4.857, 11.526], [3.607, 9.011, 4.909], [10.686, 2.365, 1.731], [8.246, 0.973, 7.834], [10.088, 1.333, 5.314], [0.029, 0.84, 3.336], [1.457, 6.396, 3.465], [2.014, 0.57, 8.482], [1.573, 8.983, 2.446], [8.868, 11.3, 5.634], [8.355, 8.835, 8.033], [10.092, 12.453, 2.859], [3.04, 0.844, 2.299], [6.884, 12.098, 2.63], [8.245, 0.31, 0.304], [0.613, 8.449, 5.782], [0.455, 5.01, 6.244], [3.626, 2.144, 11.183], [0.413, 2.247, 6.265], [12.073, 6.712, 10.877], [12.031, 5.074, 1.462], [6.164, 10.897, 7.3], [10.653, 9.504, 9.956], [6.526, 9.527, 4.163], [11.38, 6.33, 4.838], [0.586, 9.783, 8.574], [6.975, 4.306, 11.395], [7.696, 11.315, 10.088], [9.22, 8.298, 4.88], [9.287, 5.002, 3.233], [3.47, 8.639, 8.043], [1.235, 6.764, 8.694], [6.377, 6.489, 9.338], [2.773, 7.706, 11.148], [8.295, 6.102, 6.694], [9.349, 6.019, 9.696], [1.662, 3.41, 3.435], [9.635, 10.5, 0.056], [5.107, 12.051, 12.286], [0.235, 9.905, 11.984], [11.258, 1.537, 8.419], [5.055, 2.404, 3.93], [3.07, 11.289, 7.214], [1.606, 11.233, 4.334], [11.142, 6.95, 7.72], [2.063, 12.569, 11.814], [12.42, 12.111, 6.564]]}}, "run_times": ["tight r²SCAN relaxation in our DFT code, 6 runs (100 atoms): 42 to 141 s each on 16 vCPUs (AMD EPYC, Intel Xeon).", "r²SCAN relaxations in our DFT code at a strain of each sign, 16 runs (100 atoms): 86 to 346 s each on 16 vCPUs (AMD EPYC, Intel Xeon)."]}